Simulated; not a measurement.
{"formula": "LiPd2Ge", "space_group": "Fm-3m", "property": "sound speeds, the Debye temperature, and rough estimates of the thermal conductivity", "method": {"name": "Christoffel's equation for sound, starting from the crystal as relaxed in rVV10", "program": "VASP 6.6.1", "run_in": "rVV10", "by_quantity": ["Debye temperature, longitudinal speed of sound, transverse speed of sound: rVV10, from the elastic constants"], "in_general": "The elastic constants, from strained cells in the ground state's own method, give the speeds and the Debye temperature. Cahill's model gives the conductivity of a glass, and Slack's formula a rough one for the crystal, with no scattering calculated and the anharmonicity guessed from Poisson's ratio. In our test on 51 measured crystals, with r²SCAN's elastic constants, Slack's was typically off by a factor of 2.6, either way. The ground state's own program gives the stresses. Our own scripts fit the elastic constants to them, and apply the published formulas."}, "values": {"longitudinal_sound_speed_of_a_polycrystal_in_km/s": 4.21, "shear_sound_speed_of_a_polycrystal_in_km/s": 1.76, "Debye_mean_of_the_sound_speeds_in_km/s": 1.84, "highest_sound_speed_in_any_direction_in_km/s": 4.8, "lowest_sound_speed_in_any_direction_in_km/s": 0.87, "acoustic_impedance_of_a_polycrystal_in_MRayl": 35.5, "Debye_temperature_from_the_elastic_constants_in_K": 226, "least_lattice_thermal_conductivity_at_300_K_by_Cahill's_model_in_W/(m_K)": 0.67, "lattice_thermal_conductivity_at_300_K_by_Slack's_formula_in_W/(m_K)": null}, "structure": {"cell": {"a": 6.132}, "sites": [["Li", "4a", 0, 0, 0], ["Pd", "8c", 0.25, 0.25, 0.25], ["Ge", "4b", 0.5, 0.5, 0.5]], "relaxed_in": "rVV10", "starting_structure": "a calculated one from the Materials Project"}, "notes_on_the_results": {"notes": ["Sound, from the elastic constants by VASP's rVV10: in a polycrystal 4.21 km/s lengthwise and 1.76 in shear, from a bulk modulus of 115 GPa, a shear modulus of 26.0 GPa and a density of 8.42 g/cm³. Its acoustic impedance is 35.5 MRayl.", "The three waves' speeds in km/s are 3.82, 2.66 and 2.66 along a. Over all directions they range from 0.87 to 4.80.", "Debye temperature: 226 K, from a mean speed of 1.84 km/s, which is over the single crystal's directions and weights the slowest waves most.", "Cahill's model gives 0.67 W/(m K) at 300 K for the conductivity that its lattice would have as a glass, which is roughly the least that it could have.", "In rVV10 it is a metal, whose electrons carry and scatter heat, so Slack's estimate is left out."]}, "run_times": {"this_calculation": ["The learned potential PET-OMat, finite-difference Hessian to precondition DFT's relaxation, 2 runs (4 atoms): 7 to 8 s each on 4 vCPUs (Intel Xeon).", "VASP, rVV10 relaxation in a fixed cell for the elastic constants, 2 runs (4 atoms, 17×17×17 k-mesh): 6.2 min (2 steps) and 8.7 min (3 steps) on 16 vCPUs.", "Together these used 4.0 vCPU-hours."]}}